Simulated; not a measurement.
{"formula": "Zr2Pd5Pt", "space_group": "Pbam", "property": "plasma frequency and Fermi velocity", "method": {"name": "r²SCAN", "program": "The DFT code and BoltzTraP2 26.3.1", "known_error": "In our tests on 28 metals, its plasma frequencies missed the measured ones by 13% in the median and were mostly too high, most of all in the magnets Fe and FeSn, at 1.7 and 2.6 times the measured."}, "notes": ["BoltzTraP2 interpolated the bands from 2448 irreducible k-points. The sums over the Fermi surface are at 300 K, without spin–orbit coupling. The plasma frequency is Drude's, unscreened. All electrons are taken to have one mean free path λ, which isn't calculated. Correlations that make electrons heavier are left out."], "structure": {"cell": {"a": 5.669, "b": 11.343, "c": 3.987}, "sites": [["Zr", "4g", 0.2458, 0.3758, 0], ["Pd", "2b", 0, 0, 0.5], ["Pd", "4g", 0.2464, 0.1259, 0], ["Pd", "4h", 0.0036, 0.7498, 0.5], ["Pt", "2d", 0, 0.5, 0.5]], "relaxed_in": "r²SCAN", "starting_structure": "a calculated one from the Alexandria database"}, "values": {"plasma_frequency_eV": 2.49, "rms_fermi_velocity_1e5_m_per_s": 4.02, "resistivity_times_mean_free_path_1e-16_ohm_m2": 42.4, "lowest_plasma_frequency_eV": 2.45, "highest_plasma_frequency_eV": 2.52, "resistivity_times_mean_free_path_along_best_axis_1e-16_ohm_m2": 39.9, "resistivity_times_mean_free_path_along_worst_axis_1e-16_ohm_m2": 44.0}, "ground_state": {"method": "r²SCAN", "program": "dft", "energy_above_hull_meV_per_atom": 16, "magnetic_order": "none"}, "notes_on_the_results": {"notes": ["The plasma frequency is 2.52 eV along b, 2.49 along a and 2.45 along c, with a root mean square of 2.49. On their own k-mesh, these sums have 0.23 states per eV and atom at the Fermi level.", "The resistivity times λ is 39.9 × 10⁻¹⁶ Ω m² along c, 43.4 along a and 44.0 along b, with a harmonic mean of 42.4."]}, "run_times": {"this_property": ["r²SCAN single point with band energies, 14 runs (16 atoms, 180 k-points): from 13 s (bands at 64 k-points) to 2.1 min (bands at 320 k-points) on 16 vCPUs, summing to 10 min.", "BoltzTraP2, band interpolation and Boltzmann transport, 5 runs (16 atoms, 10 bands): from 9 s (368 irreducible k-points) to 38 s (2,448 irreducible k-points) on 4 vCPUs (AMD EPYC), summing to 80 s.", "Together these used 2.9 vCPU-hours."]}}